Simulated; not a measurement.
{"formula": "Ho5In3", "space_group": "I4/mcm", "property": "electric field gradients and quadrupole couplings", "method": {"name": "r²SCAN", "program": "our DFT code", "known_error": "In our tests on 74 crystals, 83 quadrupole couplings of various elements lay typically 10% from the measured ones, and within 25% four times in five, though small ones can be far off."}, "notes": ["The gradients are for atoms at rest. Vzz is the tensor's principal value of largest size. A coupling is the size of eQVzz/h, for the isotope's tabulated quadrupole moment Q (Stone, IAEA, INDC(NDS)-0833, 2021). A site's number counts its element's sites in the structure's order.", "Spin–orbit coupling is left out, which can move the gradients at and beside In. In our tests it moved some heavy elements' by next to nothing, and Bi's in Bi₂Se₃ by over half.", "In our tests on five metals of lanthanides with 4f in the core, each relaxed in both codes, our DFT code's and VASP's gradients at atoms other than the lanthanide and Pt differed by up to a quarter, and small ones and their asymmetries by more.", "Any hyperfine field from the 4f moments of Ho is left out.", "The remaining notes are on the crystal's structure and ground state.", "Ho is calculated as trivalent, with its 4f electrons held in the core, so their moment and levels are left out. Its PAW file is pslibrary's, regenerated with an added f projector that was set by agreement with VASP."], "structure": {"cell": {"a": 12.127, "c": 5.977}, "sites": [["Ho", "4b", 0, 0.5, 0.25], ["Ho", "16k", 0.0828, 0.2187, 0], ["In", "4a", 0, 0, 0.25], ["In", "8h", 0.1612, 0.6612, 0]], "relaxed_in": "r²SCAN", "starting_structure": "a calculated one from the Materials Project"}, "values": {"sites": {"Ho1": {"Vzz_1e21_V_per_m2": null}, "Ho2": {"Vzz_1e21_V_per_m2": null}, "In1": {"Vzz_1e21_V_per_m2": 15.3, "asymmetry": 0.0, "Vzz_axis": "along c (towards a neighbouring In)", "isotope": "115In", "quadrupole_coupling_size_MHz": 286, "highest_NQR_line_MHz": 47.7}, "In2": {"Vzz_1e21_V_per_m2": 4.99, "asymmetry": 0.77, "Vzz_axis": "along c", "isotope": "115In", "quadrupole_coupling_size_MHz": 93.1, "highest_NQR_line_MHz": 14.7}}}, "ground_state": {"method": "r²SCAN", "program": "our DFT code", "energy_above_hull_meV_per_atom": 0, "magnetic_order_without_4f_moments": "none"}, "notes_on_the_results": {"notes": ["In 10²¹ V/m², Vzz comes out as +37.9 (asymmetry 0.00) at Ho1 and −7.37 (asymmetry 0.15) at Ho2. That isn't given as a value, since the 4f electrons are frozen as a round shell, which leaves out their own gradient.", "By Löwdin's projections, In1's p orbital along the axis of Vzz holds 0.68 electrons, and the two across it 0.98 each on average; In2's p orbital along the axis of Vzz holds 0.91 electrons, and the two across it 0.92 each on average. These counts move charge from anions to cations, so they compare only between sites with like neighbours, and to about 0.03 electron. In our tests such counts followed large changes of a gradient, but not always those of about 10%."]}, "run_times": {"this_property": ["Our DFT code, r²SCAN single point with electric field gradients (16 atoms, 648 k-points): 23 s on 16 vCPUs (AMD EPYC).", "Our DFT code, r²SCAN single point with electric field gradients (16 atoms, 192 k-points): 27 s on 4 vCPUs (AMD EPYC).", "Our DFT code, r²SCAN single point (16 atoms, 192 k-points): 54 s on 4 vCPUs (AMD EPYC).", "Together these used 12 vCPU-minutes."]}}